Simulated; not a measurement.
{"formula": "Ag2AsPSe4", "space_group": "P1", "property": "band gap", "method": {"name": "HSE06, without phonons or spin–orbit coupling, but for the values that name the coupling", "program": "dft", "known_error": "In our tests on 80 compounds of Cu or Ag, HSE06 missed the measured gap by 0.35 eV on average, and was usually too narrow."}, "notes": ["HSE06's band edges were sought on its k-mesh, at points where the ground state's bands lie at or near their edges, and where its own levels pointed to a narrower gap. So a place that symmetry doesn't fix is usually taken from those bands, and is only rough.", "Coordinates of k are in the reciprocal axes of the conventional cell."], "structure": {"cell": {"a": 5.795, "b": 5.79, "c": 6.183, "alpha": 90.95, "beta": 91.35, "gamma": 99.41}, "sites": [["Ag", "1a", 0, 0, 0], ["Ag", "1a", -0.0169, 1.0108, 0.4965], ["As", "1a", 0.3582, 0.618, 0.8109], ["P", "1a", 0.5884, 0.3524, 0.3123], ["Se", "1a", 0.2408, 0.4038, 0.1378], ["Se", "1a", 0.3958, 0.2453, 0.6279], ["Se", "1a", 0.6195, 0.9776, 0.2375], ["Se", "1a", 0.9596, 0.6384, 0.7433]], "relaxed_in": "r²SCAN+rVV10", "starting_structure": "a calculated one from the Alexandria database"}, "values": {"band_gap_eV": 2.2, "gap_type": "indirect", "valence_top_at": "near k = (0.16, −0.26, 0.37)", "conduction_bottom_at": "near k = (−0.52, 0.23, 0.32)", "least_direct_gap_eV": 2.3, "least_direct_gap_at": "zone-boundary point k = (0.5, −0.5, 0)", "band_gap_with_spin_orbit_eV": 2.14}, "ground_state": {"method": "r²SCAN+rVV10", "program": "dft", "energy_above_hull_meV_per_atom": 87, "band_gap_eV": 1.64, "magnetic_order": "none"}, "notes_on_the_results": {"notes": ["The gap with spin–orbit coupling is HSE06's, less the 0.06 eV that the coupling takes from the gap in r²SCAN on this structure."]}, "run_times": {"this_property": ["HSE06 single point with band energies (8 atoms, 48 k-points, bands at 12 k-points): 45 s on 16 vCPUs (AMD EPYC).", "r²SCAN single point (8 atoms, 48 k-points): 15 s on 4 vCPUs (AMD EPYC).", "r²SCAN single point (8 atoms, 200 k-points): 14 s on 16 vCPUs (AMD EPYC).", "r²SCAN single point with band energies (8 atoms, 48 k-points, bands at 190 k-points): 21 s on 16 vCPUs (AMD EPYC).", "r²SCAN single point with band energies, 2 runs (8 atoms, 48 k-points): 18 s (bands at 45 k-points) and 39 s (bands at 93 k-points) on 4 vCPUs (AMD EPYC).", "r²SCAN+SOC single point with band energies (8 atoms, 48 k-points, with a search for the band edges over many further k-points): 42 s on 16 vCPUs (AMD EPYC).", "Together these used 37 vCPU-minutes.", "Of these, the runs added for a study of the band edges with spin–orbit coupling (methods run: r²SCAN, r²SCAN+SOC) used 25 vCPU-minutes.", "A calculation may also rest on runs that weren't added for it."]}}